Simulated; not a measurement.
{"material": "amorphous C₆₅B₂₆N₉ at 2.382 g/cm³", "nominal_atomic_percent": {"B": 26.0, "C": 65.0, "N": 9.0}, "how_its_cells_were_made": "Learned potentials (NEPs) cooled 6 melts of about 100 atoms (starting temperature 4100 to 4400 K) at 9.5 to 36 K/ps, at the stated density. Of several coolings of each, the amorphous one of lowest energy was annealed by the learned potential PET-MAD. The amorphous ones were 4 from NEP89. VASP, in r²SCAN+rVV10 without spin, then relaxed each glass's atoms at 0 K. Springs hindered gas molecules from forming while it was hot. The density is an input. So fast a quench leaves far more dangling bonds than a real film has, and the composition may really crystallise or unmix.", "cell": "Number 4 of 4. One cell's values scatter about the glass's.", "atoms_in_the_cell": {"B": 25, "C": 63, "N": 9}, "structure": {"method": "A learned potential's quench, last relaxed in r²SCAN+rVV10 by our DFT code.", "cubic_cell_side_angstrom": 9.298, "positions_angstrom": {"B": [[8.95, 0.29, 3.28], [8.32, 6.81, 6.64], [3.82, 1.15, 0.73], [2.03, 8.66, 1.05], [5.73, 3.61, 7.98], [5.45, 6.07, 6.87], [1.31, 3.83, 3.02], [1.93, 1.61, 2.35], [6.16, 9.14, 2.78], [0.73, 5.18, 5.13], [1.03, 8.09, 7.18], [0.29, 2.7, 5.11], [2.96, 0.6, 8.04], [6.73, 6.84, 4.94], [2.6, 3.38, 8.22], [1.01, 4.24, 0.65], [2.44, 5.26, 7.79], [8.51, 0.89, 5.98], [4.74, 7.49, 4.1], [1.44, 1.32, 7.03], [4.69, 9.22, 5.2], [8.18, 8.89, 8.17], [5.74, 2.19, 6.06], [5.66, 5.04, 3.49], [7.32, 0.28, 4.96]], "C": [[7.83, 0.85, 7.4], [7.54, 2.26, 7.94], [3.54, 5.35, 5.54], [0.24, 3.9, 7.38], [1.34, 4.36, 8.19], [5.26, 5.67, 0.7], [2.69, 6.2, 0.92], [3.07, 7.55, 0.7], [8.93, 1.38, 1.37], [4.2, 4.32, 3.21], [5.0, 1.79, 2.01], [4.35, 7.96, 0.25], [3.8, 5.13, 0.71], [0.3, 1.58, 2.64], [4.68, 3.14, 5.43], [7.54, 8.84, 0.34], [6.99, 2.12, 0.08], [2.7, 6.12, 6.57], [5.85, 3.23, 0.22], [0.55, 8.59, 3.96], [3.87, 7.85, 5.41], [1.77, 4.93, 4.0], [0.04, 2.88, 3.48], [6.99, 4.22, 3.47], [4.83, 4.67, 7.49], [3.64, 4.62, 8.5], [8.8, 9.24, 1.0], [5.65, 0.35, 8.4], [8.06, 6.39, 0.72], [4.07, 0.59, 3.91], [4.27, 0.07, 8.84], [2.63, 0.6, 3.61], [0.21, 6.6, 5.53], [7.68, 4.99, 0.6], [9.08, 7.63, 4.58], [1.92, 8.82, 4.17], [8.04, 3.56, 3.42], [4.34, 4.28, 6.12], [0.2, 6.82, 0.93], [0.52, 8.24, 1.13], [2.16, 3.32, 1.87], [6.35, 0.34, 7.25], [4.1, 6.7, 6.31], [3.12, 5.05, 4.13], [7.69, 7.92, 4.44], [5.94, 0.58, 5.83], [7.02, 7.41, 0.55], [1.28, 5.83, 0.95], [5.81, 0.74, 1.62], [1.66, 7.11, 6.04], [4.56, 2.76, 1.04], [8.61, 3.29, 8.2], [0.34, 3.97, 5.95], [3.65, 3.89, 1.71], [8.7, 3.8, 0.42], [6.49, 0.68, 0.32], [5.57, 7.06, 0.47], [2.48, 7.96, 5.13], [4.58, 1.86, 3.37], [6.3, 4.66, 0.61], [7.49, 9.02, 3.44], [4.41, 3.05, 4.01], [8.21, 2.42, 0.82]], "N": [[0.51, 1.49, 5.93], [5.65, 6.36, 4.04], [4.92, 8.71, 3.43], [6.85, 6.44, 6.36], [8.93, 7.82, 7.51], [2.57, 2.02, 7.7], [2.54, 0.7, 1.29], [6.5, 2.83, 7.1], [1.71, 9.28, 7.6]]}}, "density": {"method": "It's an input.", "g_per_cm3": 2.38}, "pressure": {"method": "The static pressure at that density, in r²SCAN+rVV10 by our DFT code.", "known_error": "It was within 1.5 GPa of VASP's in 19 films. It depends on the quench, and isn't a prediction of a deposited film's stress.", "gpa": -3.6}, "thermal_conductivity": {"method": "Calculated by the harmonic theory of Allen and Feldman, in r²SCAN+rVV10 without spin, by our plane-wave PAW DFT code. That relaxed the cell's atoms again at its volume, to 0.003 eV/Å, and found its force constants by perturbation theory, at 500 eV and the k-point (¼, ¼, ¼). They were interpolated to 4×4×4 wavevectors. The long-ranged forces of the Born charges are left out in this cell, where the filled and empty levels at that k-point, which may be a defect's, lie within 0.5 eV, and the levels there are smeared by 0.05 eV. A mode's diffusivity sums its couplings to the others by the heat flux, and we gave that sum's delta function a Gaussian's standard deviation of 2.6 meV, which is four spacings of the lower half of the modes. The modes have Bose–Einstein statistics, and the structure is frozen at every temperature. Anharmonicity, the long free paths of sound waves, any electrons' heat and a film's interfaces are left out.", "known_error": "It failed its check, and can read far too low. For 17 films of silicon nitride, silicon and carbon at room temperature, it gave a median 0.7 of the measured value, and 0.4 to 1.0 for eight in ten. It told them apart no better than one constant does. Hydrogenated silicon came out at a third of the measured value, and a bulk diamond-like carbon at under a tenth. Three carbon films read 0.8 to 1.5 at room temperature, and 0.4 to 0.9 at 100 K.", "cautions": ["Some of these results are doubtful; see the notes after them."], "at_300_k_w_per_m_k": 1.79, "along_x_y_and_z_at_300_k_w_per_m_k": [2.36, 1.91, 1.09], "by_temperature_w_per_m_k": {"100 K": 0.426, "150 K": 0.795, "200 K": 1.17, "250 K": 1.5, "300 K": 1.79, "400 K": 2.21, "500 K": 2.48, "600 K": 2.66}, "notes_on_the_results": {"cautions": ["In this cell, halving or doubling the Gaussian changes the value at 100 K by 25%."]}}, "notes_on_the_results": {"remarks": ["2 of the 6 melts ended with crystallites or stacked layers, and are left out."]}, "run_times": ["r²SCAN+rVV10 relaxation, perturbation theory and Allen–Feldman sums in our DFT code (97 atoms): 271 s on 16 vCPUs (AMD EPYC)."]}